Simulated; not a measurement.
{"material": "amorphous Ga₂₉Ge₂₆Te₄₅", "family": "infrared chalcogenide glasses", "design": {"base": "Te", "second": "Ga", "second_percent": 29, "third": "Ge", "third_percent": 26, "fourth": null, "fourth_percent": 0}, "nominal_atomic_percent": {"Ga": 29.0, "Ge": 26.0, "Te": 45.0}, "method": "A learned potential (a NEP) cooled 6 melts of about 100 atoms (starting temperature 1200 K) at 0.7 K/ps, under 0.3 GPa, and another, PET-MAD, annealed them. r²SCAN+rVV10 then relaxed each glass's atoms and volume at 0 K. The melts were cooled under a load, which was chosen to bring six trial glasses near their measured densities. So fast a quench leaves more disorder than a real glass has, and the composition may really crystallise or unmix. VASP then calculated the cells in r²SCAN+rVV10 at one k-point, without spin. A cell counts as relaxed if no force is over 0.15 eV/Å. A learned potential proposes how the ions follow a strain or a field, and directions in which it slides are pinned. That can leave one cell's modulus a fifth too high. The moduli are Voigt's averages, an upper bound. Neighbours are counted within 0.4 Å of the sum of their covalent radii but not across four-membered rings, and their means are over the atoms. The mean bond length averages each kind of bond's median. The formation energy is from the elements' crystals and molecules, whose runs had their own cutoff and k-meshes, with no correction. The electrons' responses are plain r²SCAN's. The spectrum is of independent electrons on a finer mesh, with the empty bands raised by HSE06's shift. Tauc's line is fitted where α is 100,000 to 400,000 per cm. The index is at 1550 nm, from that spectrum alone. The index leaves out the defects' absorption, below the Tauc gap or under 0.25 eV in r²SCAN. A nearly gapless cell's index can be a fifth from the others'.", "check_against_measurements": {"summary": "Against measurements on chalcogenide films and glasses, this method's mean error, and its root-mean-square error in a change, were: density 3% low and 4% (32 cases, and 1 with no value); Young's modulus 14% low and 20% (32 cases); index 7% high and 11% (18 cases); dielectric constant κ 4% high and 24% (8 cases, and 2 with no value); Tauc gap 22% low and 29% (27 cases). Over amorphous materials of all sorts, they were 1% high and 2% for 50 bond lengths, and 1% high and 13% for 53 coordination numbers. Between like materials the Tauc gap did no better than predicting no change. There were too few cases to judge dielectric constant κ. No formation energy or thermal conductivity was compared.", "properties": {"density": {"bar": "met", "least_change_taken_as_resolved": "10%"}, "Young's modulus": {"bar": "missed, with an error in a change of 20%, against a bar of 13% and 44% for predicting no change", "least_change_taken_as_resolved": "22%"}, "refractive index": {"bar": "missed, with an error in a change of 11%, against a bar of 3.5% and 22% for predicting no change", "least_change_taken_as_resolved": "13%"}, "mean bond length": {"bar": "missed, with an error in a change of 2.7% among films, against a bar of 2% and 22% for predicting no change", "least_change_taken_as_resolved": "4%"}, "mean coordination number": {"bar": "missed, with an error in a change of 13% (15% among films), against a bar of 10% and 69% for predicting no change", "least_change_taken_as_resolved": "17%"}}, "failed": {"Tauc gap, between like materials": "an error in a change of 29%, against a bar of 9% and 24% for predicting no change"}}, "remarks": ["Tauc's line is fitted to the cells' mean r²SCAN spectrum of independent electrons, raised by that much, where α is 100,000 to 400,000 cm⁻¹."], "density_g_per_cm3": {"mean": 5.405, "standard_error": 0.02, "cells": 6}, "youngs_modulus_gpa": {"mean": 39.605, "standard_error": 1.322, "cells": 6}, "refractive_index": {"mean": 4.021, "standard_error": 0.111, "cells": 4}, "static_dielectric_constant": {"mean": 18.335, "standard_error": 0.62, "cells": 4}, "tauc_gap_ev": {"mean": 0.742, "standard_error": 0.081, "cells": 4}, "mean_coordination": {"mean": 3.4, "standard_error": 0.019, "cells": 6}, "mean_bond_length_angstrom": {"mean": 2.632, "standard_error": 0.004, "cells": 6}, "formation_energy_ev_per_atom": {"mean": -0.12, "standard_error": 0.004, "cells": 6}, "reuss_lower_bound_on_youngs_modulus_gpa": 38.055, "neighbours": {"Ga": {"Ga": {"number": 0.149, "median_distance_angstrom": 2.437}, "Ge": {"number": 0.845, "median_distance_angstrom": 2.48}, "Te": {"number": 2.994, "median_distance_angstrom": 2.675}}, "Ge": {"Ga": {"number": 0.942, "median_distance_angstrom": 2.48}, "Ge": {"number": 1.372, "median_distance_angstrom": 2.492}, "Te": {"number": 1.487, "median_distance_angstrom": 2.706}}, "Te": {"Ga": {"number": 1.93, "median_distance_angstrom": 2.675}, "Ge": {"number": 0.859, "median_distance_angstrom": 2.706}}}, "spectrum": {"note": "Near and below the gap it includes the defect states that so fast a quench leaves.", "photon_energy_ev": [0.2, 0.7, 1.2, 1.7, 2.2, 2.7, 3.2, 3.7], "epsilon_2": [0.0, 1.656, 4.44, 7.608, 10.26, 12.511, 14.084, 14.886]}, "notes_on_the_results": {"remarks": ["HSE06's highest filled and lowest empty levels at Γ, which may be a defect's, lie 0.70, 0.66, 0.92, 0.62 eV apart in the cells. It puts the six levels on each side of the gap 0.32 eV further apart, on average, than r²SCAN does.", "The cells' own indices are 4.329, 3.971, 3.984, 3.803, and those cells' mean density is 5.378 g/cm³.", "These cells' mean spectrum absorbs at the index's wavelength (α is about 30,000 cm⁻¹), so that figure is the real part."]}, "run_times": ["melt and quench on a learned NEP in LAMMPS, and an anneal on PET-MAD-S 1.6, 6 runs (97 to 103 atoms): 920 to 1,203 s each on 4 vCPUs (AMD EPYC).", "r²SCAN+rVV10 relaxation in VASP, 6 runs (97 to 103 atoms): 450 to 931 s each on 16 vCPUs (AMD EPYC, Intel Xeon).", "r²SCAN response to a field in VASP, 4 runs (97 to 103 atoms): 1,137 to 2,925 s each on 16 vCPUs (AMD EPYC, Intel Xeon).", "r²SCAN+rVV10 force constants in VASP, 4 runs (97 to 103 atoms): 474 to 1,434 s each on 16 vCPUs (AMD EPYC, Intel Xeon).", "r²SCAN+rVV10 elastic constants in VASP, 6 runs (97 to 103 atoms): 613 to 2,022 s each on 16 vCPUs (AMD EPYC).", "HSE06 levels in VASP, 4 runs (97 to 103 atoms): 127 to 374 s each on 16 vCPUs (AMD EPYC).", "r²SCAN optical spectrum in VASP, 4 runs (97 to 103 atoms): 311 to 694 s each on 16 vCPUs (AMD EPYC, Intel Xeon)."]}